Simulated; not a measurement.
{"formula": "Cs2Rb2CdAs2", "space_group": "R-3m", "property": "refractive index and optical absorption", "method": {"name": "r²SCAN+rVV10 by independent particles, moved to HSE06's gap, without excitons, local fields, phonons or spin–orbit coupling", "program": "dft", "known_error": "In our tests on 54 crystals with direct gaps over 1.2 eV, it missed the refractive index measured below the gap by 3% on average, while Abbe numbers were about a quarter too high, and absorption near the edge was often only half the measured."}, "notes": ["The onsets share the error of HSE06's gap. In our tests on 150 semiconductors to which it gave 1 to 4 eV, HSE06 missed the measured gap by 0.3 eV on average, and was up to about 1 eV too narrow in ionic ones."], "caution": "Some of these results are doubtful; see the notes after them.", "structure": {"cell": {"a": 6.061, "c": 29.439}, "sites": [["Cs", "6c", 0, 0, 0.2067], ["Rb", "6c", 0, 0, 0.3841], ["Cd", "3a", 0, 0, 0], ["As", "6c", 0, 0, 0.0841]], "relaxed_in": "r²SCAN+rVV10", "starting_structure": "a calculated one from the Open Quantum Materials Database"}, "values": {"refractive_index_at_long_wavelengths": 2.33, "electronic_permittivity": 5.45, "refractive_index_at_589_nm": 3.02, "refractive_index_at_589_nm_by_polarisation": {"across c": 2.68, "along c": 3.62}, "birefringence_at_long_wavelengths": 0.503, "birefringence_at_589_nm": 0.936, "abbe_number": null, "onset_of_direct_absorption_at_1_per_μm_eV": 2.03, "onset_above_band_gap_eV": 0.88, "onset_of_direct_absorption_at_10_per_μm_eV": 2.37, "direct_absorption_at_589_nm_per_μm": 2.6, "efficiency_of_an_ideal_solar_cell_0.5_μm_thick_by_direct_absorption_percent": 12.4}, "ground_state": {"method": "r²SCAN+rVV10", "program": "dft", "energy_above_hull_meV_per_atom": 0, "magnetic_order": "none"}, "notes_on_the_results": {"notes": ["Every transition is moved up by 0.37 eV, which makes the least direct gap 1.39 eV, as in HSE06. The band gap in HSE06 is 1.14 eV, and without phonons nothing is absorbed between the two.", "The transition across r²SCAN+rVV10's least direct gap, at Γ, is forbidden or nearly so: its Kane energy 2|p|²/m is under 0.01 eV. The first transition at that point whose mean Kane energy is 1 eV or more lies 0.66 eV higher.", "Direct absorption that is under 1 per μm, but can still matter in a thick piece, begins at the least direct gap of 1.39 eV.", "Some polarisation reaches 1 per μm at 1.95 eV, and at 2.19 eV all of them do, a spread of 0.24 eV. By axis, it is first reached at 1.95 eV across c and 2.19 eV along c.", "Up to 8 eV, the mean ε₂, smoothed by 0.1 eV, has peaks of 8.1 at 2.6 eV, 7.2 at 3.1 eV, 8.1 at 4.1 eV and 4.9 at 5.0 eV.", "Light of 589 nm lies above the direct gap, so the index there is the real part of a complex one, which we haven't tested and which can change fast with the wavelength. The mean index rises by 0.4420 from 656 to 486 nm, for an Abbe number of 4.6, which doesn't count, since the crystal absorbs at or near those wavelengths.", "Sunlight (AM1.5G) offers 42.8 mA/cm² above the band gap of 1.14 eV, of which a film 500 nm thick on a mirror, with no reflection at its front, absorbs 16.3 by direct transitions. With only the radiative loss of a perfect absorber with that gap, a film's efficiency would be 12.4%.", "The remaining notes are on the crystal's structure and ground state.", "At its size, the gap in r²SCAN+rVV10 is typically 20 to 40% too narrow, by our tests, and can be under half the real one."]}, "run_times": {"this_property": ["HSE06 single point with band energies (7 atoms, 49 k-points, bands at 3 k-points): 27 s on 16 vCPUs (Intel Xeon).", "r²SCAN+rVV10 single point with independent-particle optics (7 atoms, 108 k-points, 95 bands, k·p interpolation between the k-points): 87 s on 4 vCPUs (Intel Xeon).", "r²SCAN+rVV10 single point with independent-particle optics (7 atoms, 108 k-points, 1 k-point for the optics, 14 empty bands): 59 s on 4 vCPUs (Intel Xeon).", "Together these used 17 vCPU-minutes."]}}